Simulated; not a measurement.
{"formula": "RhZnIn2", "space_group": "P6_3/mmc", "property": "plasma frequency and Fermi velocity", "method": {"name": "r²SCAN", "program": "The DFT code and BoltzTraP2 26.3.1", "known_error": "In our tests on 28 metals, its plasma frequencies missed the measured ones by 13% in the median and were mostly too high, most of all in the magnets Fe and FeSn, at 1.7 and 2.6 times the measured."}, "notes": ["BoltzTraP2 interpolated the bands from 135 irreducible k-points. The sums over the Fermi surface are at 300 K, without spin–orbit coupling. The plasma frequency is Drude's, unscreened. All electrons are taken to have one mean free path λ, which isn't calculated. Correlations that make electrons heavier are left out."], "values": {"plasma_frequency_eV": 5.2, "rms_fermi_velocity_1e5_m_per_s": 9.51, "resistivity_times_mean_free_path_1e-16_ohm_m2": 17.5, "lowest_plasma_frequency_eV": 3.94, "highest_plasma_frequency_eV": 5.72, "resistivity_times_mean_free_path_along_best_axis_1e-16_ohm_m2": 14.5, "resistivity_times_mean_free_path_along_worst_axis_1e-16_ohm_m2": 29.4}, "structure": {"cell": {"a": 4.425, "c": 8.624}, "sites": [["Rh", "2c", "1/3", "2/3", 0.25], ["Zn", "2b", 0, 0, 0.25], ["In", "4f", "1/3", "2/3", 0.5817]], "relaxed_in": "r²SCAN", "starting_structure": "a calculated one from the Alexandria database"}, "ground_state": {"method": "r²SCAN", "program": "dft", "energy_above_hull_meV_per_atom": 60, "magnetic_order": "none"}, "notes_on_the_results": {"notes": ["The plasma frequency is 5.72 eV in the ab plane and 3.94 along c, with a root mean square of 5.20. On their own k-mesh, these sums have 0.21 states per eV and atom at the Fermi level.", "The resistivity times λ is 14.5 × 10⁻¹⁶ Ω m² in the ab plane and 29.4 along c, with a harmonic mean of 17.5."]}, "run_times": {"this_property": ["r²SCAN single point with band energies, 2 runs (8 atoms, 405 k-points): 12 s (bands at 64 k-points) and 17 s (bands at 135 k-points) on 4 vCPUs (AMD EPYC).", "r²SCAN single point with band energies (8 atoms, 405 k-points, bands at 320 k-points): 11 s on 16 vCPUs (AMD EPYC).", "BoltzTraP2, band interpolation and Boltzmann transport, 2 runs (8 atoms): 14 s (5 bands, 64 irreducible k-points) and 14 s (6 bands, 135 irreducible k-points) on 4 vCPUs (AMD EPYC).", "Together these used 6.7 vCPU-minutes."]}}